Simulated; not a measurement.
{"formula": "SnWO4", "space_group": "P2_1/c", "property": "elastic stiffness", "method": {"name": "r²SCAN, from the stresses under strains of about 1% with the atoms relaxed, at 0 K", "program": "dft", "known_error": "In our tests of r²SCAN on semiconductors and insulators without moments, the bulk modulus was typically 6% from the measured one (167 crystals), and the shear modulus 4%, mostly too high (57)."}, "notes": ["The constants are the independent ones, in Voigt's notation, with x along a and y in the plane of a and b.", "The first three moduli are a polycrystal's, as Hill's means of Reuss's and Voigt's bounds, and they give the sound speeds and the Debye temperature. The hydrostatic bulk modulus is a single crystal's, in the limit of zero pressure. The minimum conductivity is Cahill's estimate of what vibrations alone would carry in the same solid fully disordered, at high temperature, and isn't the crystal's.", "An elastically stable crystal can still have unstable vibrations.", "The values leave out spin–orbit coupling.", "The remaining notes are on the crystal's structure and ground state.", "The gap in r²SCAN is typically 20 to 30% too narrow, by our tests."], "structure": {"cell": {"a": 5.467, "b": 4.932, "c": 13.456, "beta": 104.78}, "sites": [["Sn", "4e", 0.1793, 0.2396, 0.1568], ["W", "4e", 0.3775, 0.2427, 0.9253], ["O", "4e", 0.0769, 0.1072, 0.371], ["O", "4e", 0.2753, 0.5471, 0.4927], ["O", "4e", 0.4032, 0.0558, 0.5701], ["O", "4e", 0.4225, 0.0958, 0.8082]], "relaxed_in": "r²SCAN", "starting_structure": "a guess, made by putting other elements into another crystal's structure, and relaxing or resizing it with learned potentials"}, "values": {"bulk_modulus_GPa": 58.2, "shear_modulus_GPa": 29.5, "young_modulus_GPa": 75.7, "poisson_ratio": 0.28, "elastically_stable": true, "elastic_constants_GPa": {"C11": 73.1, "C12": 37.0, "C13": 36.4, "C22": 125, "C23": 35.2, "C33": 134, "C44": 29.7, "C55": 18.3, "C66": 35.7, "C15": 6.5, "C25": 8.1, "C35": -0.7, "C46": 5.0}, "density_g_per_cm3": 6.94, "hydrostatic_bulk_modulus_GPa": 55.3, "bulk_modulus_bounds_GPa": [55.3, 61.0], "shear_modulus_bounds_GPa": [27.4, 31.6], "universal_anisotropy_index": 0.88, "bulk_over_shear_modulus": 1.97, "young_moduli_along_x_y_z_GPa": [55.4, 102, 112], "linear_compressibilities_along_x_y_z_per_TPa": [10.2, 4.32, 3.54], "longitudinal_sound_speed_km_per_s": 3.75, "transverse_sound_speed_km_per_s": 2.06, "mean_sound_speed_km_per_s": 2.3, "debye_temperature_K": 280, "minimum_lattice_thermal_conductivity_W_per_m_K": 0.73}, "measured": ["Measured on SnWO4 (Pnna): bulk modulus 73.6 GPa (synchrotron powder XRD in a diamond-anvil cell)."], "ground_state": {"method": "r²SCAN", "program": "dft", "energy_above_hull_meV_per_atom": 26, "magnetic_order": "none"}, "notes_on_the_results": {"notes": ["The remaining notes are on the crystal's structure and ground state.", "Another structure of this formula, a measured one (COD 9007595) in space group Pnna, lies 24 meV per atom below the crystal."]}, "run_times": {"this_property": ["r²SCAN relaxation in a fixed cell for the elastic constants, 9 runs (24 atoms, 60 k-points): from 17 s (4 steps) to 36 s (8 steps) on 16 vCPUs (AMD EPYC), summing to 4.0 min."]}}